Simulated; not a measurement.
{"formula": "LiCe2AgO2Te2", "space_group": "P-4m2", "property": "electric field gradients and quadrupole couplings", "method": {"name": "r²SCAN", "program": "dft", "known_error": "In our tests on 74 crystals, none a known magnet or with a U, 83 quadrupole couplings lay typically 10% from the measured ones, but small ones can be far off, and in four salts with nearly degenerate d orbitals Fe's Mössbauer splittings were mostly 1.6 to 3 times too large."}, "notes": ["The gradients are for atoms at rest. Vzz is the tensor's principal value of largest size. A coupling is the size of eQVzz/h, for the isotope's tabulated quadrupole moment Q (Stone, IAEA, INDC(NDS)-0833, 2021). A site's number counts its element's sites in the structure's order.", "Spin–orbit coupling is left out, which can move the gradients at and beside Ce and Te. In our tests it moved some heavy elements' by next to nothing, and Bi's in Bi₂Se₃ by over half.", "The remaining notes are on the crystal's structure and ground state.", "r²SCAN leaves the 4f electron of trivalent Ce at the Fermi level, which can make an insulator a metal. A partly filled 4f shell has several states in r²SCAN, and a calculation can end in one that is up to 0.1 eV per atom above the lowest.", "Beside the open 4f shell of trivalent Ce, Eu or Yb, the gap in r²SCAN usually opens at the 4f levels, and was 4 to 8 times too narrow in our tests on five oxides.", "r²SCAN can choose the wrong magnetic order, or give one to a crystal that really has none."], "caution": "The crystal's structure or ground state is in some doubt; see the notes after the results.", "structure": {"cell": {"a": 4.201, "c": 9.769}, "sites": [["Li", "1a", 0, 0, 0], ["Ag", "1b", 0.5, 0.5, 0], ["Ce", "2g", 0, 0.5, 0.3838], ["O", "1c", 0.5, 0.5, 0.5], ["O", "1d", 0, 0, 0.5], ["Te", "2g", 0, 0.5, 0.8076]], "relaxed_in": "r²SCAN", "starting_structure": "a calculated one from the Open Quantum Materials Database"}, "values": {"sites": {"Li": {"Vzz_1e21_V_per_m2": -0.032, "asymmetry": 0.0, "Vzz_axis": "along c", "isotope": "7Li", "quadrupole_coupling_size_MHz": 0.031, "highest_NQR_line_MHz": 0.016}, "Ag": {"Vzz_1e21_V_per_m2": -3.15, "asymmetry": 0.0}, "Ce": {"Vzz_1e21_V_per_m2": null}, "O1": {"Vzz_1e21_V_per_m2": 0.181, "asymmetry": 0.0, "isotope": "17O", "quadrupole_coupling_size_MHz": 0.112, "highest_NQR_line_MHz": 0.034}, "O2": {"Vzz_1e21_V_per_m2": -0.189, "asymmetry": 0.09, "isotope": "17O", "quadrupole_coupling_size_MHz": 0.117, "highest_NQR_line_MHz": 0.035}, "Te": {"Vzz_1e21_V_per_m2": -12.3, "asymmetry": 0.43}}}, "ground_state": {"method": "r²SCAN", "program": "dft", "energy_above_hull_meV_per_atom": 4, "magnetic_order": "ferromagnetic", "kind_of_order_is_decided_in_this_method": false}, "notes_on_the_results": {"notes": ["In 10²¹ V/m², Vzz comes out as +11.3 (asymmetry 0.14) at Ce. That isn't given as a value, since the f shell may be partly filled, and this calculation can't be relied on for which of its orbitals are filled.", "Among the atoms of Li, Vzz lies along 4 different directions.", "The gradients are those of the magnetic state, whose order, uneven filling of the orbitals or slight distortion can give a site a gradient or an asymmetry that the structure's symmetry forbids. Where it makes a site's atoms differ, the largest is given. Vzz runs from +10.8 to +11.3 at Ce and from +0.15 to +0.18 at O1. An NQR line leaves out the hyperfine field of that order, which would split it.", "The remaining notes are on the crystal's structure and ground state.", "The magnetic order is undecided, since no other order was obtained on this structure.", "A distortion to a lower symmetry shifts atoms by up to 0.01 Å, which is averaged out in the structure that is given."]}, "run_times": {"this_property": ["r²SCAN single point with electric field gradients (32 atoms, 64 k-points, spin-polarised): 12 min on 16 vCPUs (AMD EPYC)."]}}